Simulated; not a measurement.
{"formula": "CaMnGe2O6", "space_group": "C2/c", "property": "band gap and magnetic moments under pressure", "method": {"name": "r²SCAN+U (U = 1.7 eV on Mn), from cells of slightly less and more volume with the shape and atoms relaxed, at 0 K", "program": "dft", "known_error": "In our tests of r²SCAN on nine mostly stiff crystals without moments, the gap's dE/d ln V was on average 1.0 eV from the measured one and its dE/dP 7 meV per GPa, though a soft crystal's error per GPa can be many times that, and those tests say nothing of a magnet's slopes."}, "notes": ["The remaining notes are on the crystal's structure and ground state.", "In our tests on oxides of divalent Mn or Ni, the gap in r²SCAN with a U was mostly too narrow, by up to 1.8 eV.", "r²SCAN+U can choose the wrong magnetic order, or give one to a crystal that really has none."], "structure": {"cell": {"a": 10.289, "b": 9.114, "c": 5.471, "beta": 104.27}, "sites": [["Ca", "4e", 0, 0.1942, 0.25], ["Mn", "4e", 0, 0.5919, 0.25], ["Ge", "8f", 0.2139, 0.0976, 0.7666], ["O", "8f", 0.1131, 0.4038, 0.1426], ["O", "8f", 0.134, 0.2566, 0.6477], ["O", "8f", 0.1432, 0.0323, 0.0166]], "relaxed_in": "r²SCAN+U (U = 1.7 eV on Mn)", "starting_structure": "a calculated one from the Materials Project"}, "values": {"gap_slope_with_pressure_meV_per_GPa": -32.9, "gap_slope_with_log_volume_eV": 3.18, "least_direct_gap_slope_with_log_volume_eV": 1.83, "log_moment_slope_with_log_volume": 0.07, "hydrostatic_bulk_modulus_GPa": 96.7}, "ground_state": {"method": "r²SCAN+U", "program": "dft", "energy_above_hull_meV_per_atom": 0, "band_gap_eV": 1.96, "magnetic_order": "antiferromagnetic"}, "notes_on_the_results": {"notes": ["With 2% less and more volume (steps of 0.02 in ln V), and the shape and atoms relaxed, in the same magnetic order, the pressure changes by +2.02 and −1.84 GPa, which is a bulk modulus of 96.7 GPa. Each 1% of volume changes a by 0.24%, b by 0.51% and c by 0.32%, and the angles too.", "The r²SCAN+U gap changes by −60 meV when squeezed and by +67 meV when stretched, so dE/d ln V is 3.18 eV and dE/dP is −32.9 meV per GPa.", "The least direct gap changes by −36 meV when squeezed and by +37 meV when stretched, so its dE/d ln V is 1.83 eV and its dE/dP is −18.9 meV per GPa.", "The integral of the spin density's size, which is 0.49 μB per atom, changes by −0.14% when squeezed and by +0.13% when stretched, so d ln m/d ln V is 0.07."]}, "run_times": {"this_property": ["r²SCAN+U relaxation in a fixed cell, 7 runs (20 atoms, 144 k-points, spin-polarised): from 3.2 min (4 steps) to 6.3 min (9 steps) on 16 vCPUs, summing to 32 min.", "r²SCAN+U single point with band energies, 3 runs (20 atoms, 144 k-points, spin-polarised): from 67 s to 81 s (both of those: bands at 58 k-points) on 16 vCPUs (AMD EPYC), summing to 3.7 min.", "Together these used 9.5 vCPU-hours."]}}